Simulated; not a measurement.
{"formula": "YPdAgAu", "space_group": "F-43m", "property": "orbital make-up of the electronic states", "method": {"name": "r²SCAN, with Löwdin's projections of the states", "program": "our DFT code", "known_error": "In our tests on 61 crystals, our DFT code and VASP agreed within 0.05 eV on a centre and 1 point on a share nine times in ten, but another choice of orbitals often changes a share by 10 to 60% of itself, and typically moves a centre by 0.1 eV, or by 0.3 for an early metal's d and 0.7 for a metal's p."}, "notes": ["Our DFT code projects the states on free atoms' orbitals, made orthogonal by Löwdin's method, and our own script averages over energy, so counts and shares are approximate.", "A shell's centre is the mean energy of the middle 80% of its filled states, over all its element's atoms, and its marks are the means around their 10% and 90% points. Its count includes its share of the bonds, so a formally empty shell has one too.", "Energies are from the Fermi level, and states are counted down to −12 eV, or −17 for Y 4d. A shell may have gaps between its marks, so its centre is a mean and needn't be a level. Weight in a distant band can pull a mark far out, and the centre too.", "Densities of states are of both spins, and are converged to about 5%, except beside narrow peaks and in dips. Those at the Fermi level are averaged over about 0.1 eV, so beside a steep edge they take in its tail.", "The d shell of Y is wide enough to take in part of the neighbours' states, so its weight in the filled states and at the Fermi level can be too high.", "These states are calculated without spin–orbit coupling, which would split Au 5d."], "caution": "Some of these results are doubtful; see the notes after them.", "structure": {"cell": {"a": 6.766}, "sites": [["Y", "4a", 0, 0, 0], ["Pd", "4c", 0.25, 0.25, 0.25], ["Ag", "4b", 0.5, 0.5, 0.5], ["Au", "4d", 0.75, 0.75, 0.75]], "relaxed_in": "r²SCAN", "starting_structure": "a calculated one from the Alexandria database"}, "values": {"filled_shells": {"Y 4d": {"electrons_per_atom": 2.1, "centre_eV": -2.95, "lower_mark_eV": -5.7, "upper_mark_eV": -0.4}, "Pd 4d": {"electrons_per_atom": 9.4, "centre_eV": -2.69, "lower_mark_eV": -4.3, "upper_mark_eV": -1.9}, "Ag 4d": {"electrons_per_atom": 9.8, "centre_eV": -4.69, "lower_mark_eV": -5.7, "upper_mark_eV": -3.2}, "Au 5d": {"electrons_per_atom": 9.6, "centre_eV": -4.91, "lower_mark_eV": -5.7, "upper_mark_eV": -3.5}}, "states_at_the_fermi_level_per_eV_per_atom": 0.37, "mean_states_per_eV_per_atom_in_ranges_from_the_fermi_level": {"−1.5 to 0 eV": 0.39, "−0.3 to 0 eV": 0.37, "0 to 0.3 eV": 0.38, "0 to 1.5 eV": 0.49}, "shares_at_the_fermi_level_percent": {"Y 4d": 43, "Pd 4d": 10, "Au 5d": 5, "Ag 4d": 3, "the rest": 40}, "states_at_the_fermi_level_per_eV_per_atom_of_its_element": {"Y 4d": 0.64, "Pd 4d": 0.14, "Ag 4d": 0.04, "Au 5d": 0.067}}, "ground_state": {"method": "r²SCAN", "program": "our DFT code", "energy_above_hull_meV_per_atom": 84, "magnetic_order": "none"}, "notes_on_the_results": {"notes": ["Within 1.5 eV of the Fermi level the density of states, per eV and atom and averaged over about 0.1 eV, is highest (0.58) at +1.10 eV. Within 1.5 eV of the Fermi level it is lowest (0.36) at −1.05 eV.", "The rest of the states lies in shells that aren't named, such as most elements' outer s, or in no orbital, as between the atoms. At the Fermi level it is so large that the named shells are a poor description. Most metals' empty p shells aren't projected on, so their neighbours' counts and shares take in part of that weight."]}, "run_times": {"this_property": ["Our DFT code, r²SCAN single point with density of states (4 atoms, 9×9×9 k-mesh, 17×17×17 k-mesh for the density of states): 17 s on 4 vCPUs (AMD EPYC)."]}}